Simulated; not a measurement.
{"formula": "Co3O3(PO4)", "space_group": "R3m", "property": "effective masses", "method": {"name": "r²SCAN+U without spin–orbit coupling or phonons, as the bare bands' conductivity masses, averaged over each edge's carriers at 300 K", "program": "The DFT code and BoltzTraP2 26.3.1"}, "notes": ["A carrier's mass is the harmonic mean over directions.", "The distance to the next band is the least at one k-point, among the states within 0.1 eV of the edge.", "The moments are held in their order, which a real crystal may have lost at 300 K. Another order, even of nearly the same energy, can halve or double a heavy mass.", "Values are capped at 50 mₑ. A heavier mass is only rough, and the interpolation's noise can make it far too light.", "These masses can depend strongly on the U, and with the same U two codes differed by a quarter in one of our tests. Real carriers in such a crystal may hop as small polarons, which are left out.", "The remaining notes are on the crystal's structure and ground state.", "In our tests on oxides, the gap in r²SCAN with a U missed measured ones by 0.5 eV on average, and was about as often too wide as too narrow.", "r²SCAN+U can choose the wrong magnetic order, or give one to a crystal that really has none."], "caution": "Some of these results are doubtful; see the notes after them.", "values": {"electron_mass_mₑ": 25, "electron_masses_by_direction_mₑ": {"in the ab plane": 19, "along c": "over 50"}, "electron_density_of_states_mass_mₑ": 22, "effective_density_of_conduction_states_at_300_K_per_cm3": 2.5e+21, "distance_to_the_next_conduction_band_of_its_spin_eV": 0.03, "hole_mass_mₑ": 6.7, "hole_masses_by_direction_mₑ": {"in the ab plane": 5.5, "along c": 12}, "hole_density_of_states_mass_mₑ": 6.4, "effective_density_of_valence_states_at_300_K_per_cm3": 4e+20, "distance_to_the_next_valence_band_of_its_spin_eV": 0.07}, "structure": {"cell": {"a": 7.869, "c": 6.85}, "sites": [["Co", "9b", 0.1313, 0.8687, 0], ["P", "3a", 0, 0, 0.6018], ["O", "3a", 0, 0, 0.8346], ["O", "9b", 0.2097, 0.7903, 0.7883], ["O", "9b", 0.2258, 0.7742, 0.211]], "relaxed_in": "r²SCAN+U (U = 2.3 eV on Co)", "starting_structure": "a calculated one from the Open Quantum Materials Database"}, "ground_state": {"method": "r²SCAN+U", "program": "dft", "energy_above_hull_meV_per_atom": 69, "magnetic_order": "antiferromagnetic", "kind_of_order_is_decided_in_this_method": false}, "notes_on_the_results": {"notes": ["Electrons: 19.1 mₑ in the ab plane and 74 along c, with a harmonic mean of 25.4. Their density-of-states mass, with all bands and valleys, is 21.7 mₑ. At the edge's own wavevector, the next band of its spin lies 0.10 eV higher. Among the states within 0.1 eV of the edge, that vertical distance falls to about 0.03 eV.", "HSE06 puts a band edge in another valley, so the masses may differ from these.", "The gap of these bands, 1.58 eV, is well under HSE06's, 2.92, but HSE06 can overstate the gaps of such compounds, so either may be the nearer.", "The magnetic cell is twice as large as the crystal's primitive cell. That folds the bands, so the next band can be the same one, brought from another wavevector."], "on_the_method": {"known_error": "We have no test on magnets or on bands as narrow as its electrons' and holes', whose masses depend strongly on the functional and the U, and whose real carriers often hop as small polarons."}}, "run_times": {"this_property": ["r²SCAN+U single point with band energies, 4 runs (22 atoms, 175 k-points, spin-polarised): from 22 s (bands at 31 k-points) to 2.2 min (bands at 320 k-points) on 16 vCPUs (AMD EPYC), summing to 5.3 min.", "BoltzTraP2, band interpolation and Boltzmann transport (22 atoms, 18 bands, 155 irreducible k-points): 6 s on 4 vCPUs (AMD EPYC).", "Together these used 85 vCPU-minutes."]}}